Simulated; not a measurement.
{"formula": "Y4Ag3Al", "space_group": "P4/mmm", "property": "electron–phonon coupling and superconductivity", "method": {"name": "Harmonic phonons and their coupling to the electrons by linear response in r²SCAN, without spin–orbit coupling, and then the isotropic Eliashberg equations, with an assumed μ* of 0.13, the conventional value (arXiv:cond-mat/9604124), which we take at the phonons' root mean square energy", "program": "dft", "known_error": "In our tests on 39 superconductors it gave 0.3 to 5.5 times the measured transition temperature, and typically 1.3 times, on 20 its λ was typically 1.5 times the value inferred from experiment, and a few metals that hardly superconduct, or don't, got transitions of up to 12 K."}, "notes": ["The mesh of phonons stands for a supercell 14 Å wide. The electrons' smearing of 0.4 eV, with which the phonons were calculated, can hide a weak charge-density wave. For the sums over the Fermi surface, the phonons and their coupling were interpolated onto a much denser mesh.", "Our own script gets the gap at 0 K, which is Δ and not 2Δ, from the isotropic transition by Mitrović's fit, the coherence length from that gap, and the penetration depth from λ and the plasma energy, as means over directions for a crystal without defects."], "caution": "Some of these results are doubtful; see the notes after them.", "structure": {"cell": {"a": 3.608, "c": 14.619}, "sites": [["Y", "2g", 0, 0, 0.125], ["Y", "2g", 0, 0, 0.3747], ["Ag", "1c", 0.5, 0.5, 0], ["Ag", "2h", 0.5, 0.5, 0.2511], ["Al", "1d", 0.5, 0.5, 0.5]], "relaxed_in": "r²SCAN", "starting_structure": "a calculated one from the Alexandria database"}, "values": {"electron_phonon_coupling_lambda": 0.47, "lambda_by_the_element_that_moves": {"Y": 0.21, "Ag": 0.23, "Al": 0.03}, "three_lowest_branches_share_of_lambda_percent": 31, "most_strongly_coupled_share_of_the_zone_that_gives_half_of_lambda_percent": 41, "superconducting_temperature_K": 0.45, "superconducting_temperature_at_other_mu_star_K": {"0.10": 0.85, "0.16": 0.21}, "superconducting_temperature_anisotropic_K": 0.49, "superconducting_temperature_by_mcmillans_formula_K": 0.54, "superconducting_temperature_by_allen_and_dynes_formula_K": 0.55, "superconducting_gap_meV": 0.069, "london_penetration_depth_nm": 64, "coherence_length_nm": 900, "sommerfeld_coefficient_with_phonon_enhancement_mJ_per_K2_per_mol_of_formula_units": 18, "states_of_both_spins_at_fermi_level_per_eV_per_atom": 0.66, "plasma_energy_eV": 3.7, "root_mean_square_fermi_speed_1e6_m_per_s": 0.44, "coupling_weighted_logarithmic_mean_phonon_energy_meV": 9.3, "coupling_weighted_root_mean_square_phonon_energy_meV": 13, "lambda_times_mean_square_phonon_energy_meV2": 78, "phonon_energy_below_which_half_of_lambda_lies_meV": 8.6, "highest_phonon_energy_meV": 32}, "ground_state": {"method": "r²SCAN", "program": "dft", "energy_above_hull_meV_per_atom": 6, "magnetic_order": "none"}, "notes_on_the_results": {"notes": ["The anisotropic transition temperature is from equations that let the gap vary over the Fermi surface, and follow the density of states away from the Fermi level. At a quarter of that temperature, the middle 90% of the states at the Fermi level have gaps of 0.062 to 0.085 meV, a spread of 31% of their mean. With a transition under 1 K, that spread is unsure, and isn't among the values.", "With an eighth of the points on the mesh for the Fermi surface, λ comes out 3% lower, and the transition within 0.1 K. The full mesh's density of states is within 3% of the converged one. The phonons' own mesh wasn't refined. At q = (0, 0, 0.5), q = (0.5, 0, 0.5) and q = (0.5, 0.5, 0.5) in the reciprocal axes of the cell that is given, where a distortion would double the primitive cell, the phonons are merely interpolated, so an instability there could be missed."]}, "run_times": {"this_property": ["r²SCAN single point, 2 runs (8 atoms): 5 s (50 k-points) and 17 s (484 k-points) on 4 vCPUs (Intel Xeon).", "r²SCAN relaxation (8 atoms, 200 k-points, 4 steps): 27 s on 4 vCPUs (Intel Xeon).", "r²SCAN DFPT electron–phonon coupling with its ground state, Boltzmann resistivity and Eliashberg equations (8 atoms, 128 k-points, 16-point q-mesh, 3,456-point fine k- and q-mesh): 13 min on 60 vCPUs (Intel Xeon).", "Together these used 13 vCPU-hours."]}}